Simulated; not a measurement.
{"formula": "Tl2Mn2VTe6", "space_group": "C2/m", "property": "relaxed structure and formation energy", "method": {"name": "r²SCAN+rVV10", "program": "our DFT code"}, "notes": ["A learned potential took the relaxation's first steps, and DFT finished it. No distortion of lower symmetry was looked for, except any that an order of spins or orbitals brings, so the crystal may be unstable against one.", "The values with spin–orbit coupling rest on a further run, with no atom moved and the spins started along c. All the others leave it out. In our tests on six compounds, our DFT code and VASP differed by 0.01 eV per atom on average in the coupling's effect on the formation energy.", "The hull is built from a list of measured and predicted phases of these elements, in the same method. Most of those were relaxed by a learned potential and then loosely by DFT, which in a few left the potential's cell as it was.", "In our tests the cohesive energies of 22 transition metals missed by 0.4 eV per atom on average, and a compound carries its elements' errors in proportion.", "Without spin–orbit coupling, which lowers free atoms of Tl, Pb, Bi and Po, the cohesive energy is too high.", "The states at the Fermi level are averaged over about 0.1 eV.", "A label such as Te1 counts that element's sites, in the structure's order.", "Our list of phases has no other structure of this formula, so none was compared.", "r²SCAN+rVV10 can give a metal moments that are too large, or that the real one lacks, and can choose the wrong order."], "values": {"formation_energy_eV_per_atom": -0.421, "energy_above_hull_meV_per_atom": 45, "cohesive_energy_eV_per_atom": 3.29, "band_gap_eV": 0.0, "states_at_fermi_level_per_eV_per_atom": 0.46, "unenhanced_sommerfeld_coefficient_mJ_per_K2_per_mol_of_atoms": 1.09, "density_g_per_cm3": 6.83, "volume_Å3_per_atom": 29.52, "magnetic_order": "ferromagnetic", "kind_of_order_is_decided_in_this_method": true, "net_moment_μB_per_formula_unit": 9.19, "formation_energy_with_spin_orbit_eV_per_atom": -0.405, "band_gap_with_spin_orbit_eV": 0.0, "states_at_fermi_level_with_spin_orbit_per_eV_per_atom": 0.46, "dimensions_of_bonding": 3, "is_polar": false, "nearest_neighbours_Å": {"Mn–Te": 2.75, "V–Te": 2.77, "Tl–Te": 3.29}, "neighbours": {"Tl": "6 Te (2 at 3.29, 2 at 3.33 and 2 at 3.34 Å)", "Mn": "6 Te (2 at 2.75, 2 at 2.77 and 2 at 2.78 Å) [MnTe₆ octahedron, angles 83 to 94°]", "V": "6 Te (4 at 2.77 and 2 at 2.78 Å) [VTe₆ octahedron, angles 86 to 94°]", "Te1": "2 Mn at 2.77 Å, 1 V at 2.78 Å and 2 Tl at 3.33 Å", "Te2": "2 Mn at 2.75 and 2.78 Å, 1 V at 2.77 Å and 2 Tl at 3.29 and 3.34 Å"}, "shortest_distances_of_other_pairs_Å": {"Tl–Tl": 3.9, "Mn–V": 3.95, "Mn–Mn": 3.95}, "lowest_mixture_of_other_formulas": [{"formula": "TlMnTe2", "space_group": "R-3m", "share_of_atoms": 0.727, "formation_energy_eV_per_atom": -0.436, "structure_is_from": "Alexandria"}, {"formula": "VTe2", "space_group": "Pa-3", "share_of_atoms": 0.273, "formation_energy_eV_per_atom": -0.547, "structure_is_by_analogy": true}], "energy_above_that_mixture_meV_per_atom": 45}, "structure": {"cell": {"a": 6.952, "b": 12.034, "c": 8.096, "beta": 106.51}, "sites": [["Tl", "4g", 0, 0.1619, 0], ["Mn", "4h", 0, 0.3283, 0.5], ["V", "2c", 0, 0, 0.5], ["Te", "4i", 0.2767, 0, 0.3113], ["Te", "8j", 0.2327, 0.1657, 0.6985]], "relaxed_in": "r²SCAN+rVV10", "before_relaxation": {"source": "a calculated one from the Alexandria database", "space_group": "C2/m", "cell": {"a": 6.949, "b": 11.983, "c": 8.353, "beta": 105.81}, "sites": [["Tl", "4g", 0, 0.1634, 0], ["Mn", "4h", 0, 0.3299, 0.5], ["V", "2c", 0, 0, 0.5], ["Te", "4i", 0.2766, 0, 0.3147], ["Te", "8j", 0.2295, 0.1664, 0.6898]]}}, "notes_on_the_results": {"notes": ["Through its 6 Te, Tl shares edges with 3 Tl, 4 Mn and 2 V, and corners with 4 Mn and 2 V. Through its 6 Te, Mn shares edges with 4 Tl, 3 Mn and 3 V, and corners with 4 Tl. Through its 6 Te, V shares edges with 4 Tl and 6 Mn, and corners with 4 Tl.", "The formation energy is relative to hcp Tl, antiferromagnetic δ-Mn (lower in r²SCAN+rVV10 than its usual form), bcc V and trigonal Te."], "on_the_method": {"known_error": "On compounds with a large volume per atom in our tests, it missed measured formation enthalpies by 0.06 eV per atom and volumes by 1.7% on average. Its competing phases and elements may have used any of our builds. Put on one zero, their energies agreed within 0.13 meV per atom in nine of ten, but about one magnetic run in fifty ended in another state."}}, "run_times": {"relaxation_and_ground_state": ["The learned potential PET-OMat, first guess at the structure, which DFT may not use (11 atoms): 9 s on 4 vCPUs (AMD EPYC).", "Our DFT code, r²SCAN+rVV10 single point (11 atoms, 30 k-points, spin-polarised): 23 s on 4 vCPUs (Intel Xeon).", "Our DFT code, r²SCAN+rVV10 single point, 15 runs (spin-polarised, light settings): from 18 s (11 atoms, 160 k-points) to 73 s (11 atoms, 180 k-points) on 16 vCPUs, summing to 8.3 min.", "Our DFT code, r²SCAN+rVV10 relaxation, 6 runs (spin-polarised): from 48 s (11 atoms, 135 k-points, 7 steps) to 3.7 min (44 atoms, 84 k-points, 5 steps) on 16 vCPUs (Intel Xeon), summing to 9.3 min.", "Our DFT code, r²SCAN+rVV10 single point with band energies (11 atoms, 336 k-points, bands at 219 k-points, spin-polarised): 42 s on 16 vCPUs (AMD EPYC).", "Our DFT code, r²SCAN+rVV10 single point with density of states (11 atoms, 63 k-points, 504-point k-mesh for the density of states, spin-polarised): 39 s on 16 vCPUs (Intel Xeon).", "Our DFT code, r²SCAN+rVV10+SOC single point with density of states (11 atoms, 63 k-points, 504-point k-mesh for the density of states): 2.2 min on 16 vCPUs (Intel Xeon).", "Together these used 5.7 vCPU-hours."]}}